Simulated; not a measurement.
{"formula": "AgAu3Zn6", "space_group": "P2_1/m", "property": "relaxed structure and formation energy", "method": {"name": "r²SCAN", "program": "dft", "known_error": "On alloys and other crystals with few anions or none in our tests, it missed measured formation enthalpies by 0.05 eV per atom and volumes by 1.5% on average. Its competing phases and elements may have used any of our builds. Put on one zero, their energies agreed within 0.13 meV per atom in nine of ten, but about one magnetic run in fifty ended in another state."}, "notes": ["A learned potential took the relaxation's first steps, and DFT finished it. No distortion of lower symmetry was looked for, except any that an order of spins or orbitals brings, so the crystal may be unstable against one.", "The values with spin–orbit coupling rest on a further run, with no atom moved. All the others leave it out.", "The hull is built from a list of measured and predicted phases of these elements, in the same method. Most of those were relaxed by a learned potential and then loosely by DFT, which in a few left the potential's cell as it was.", "In our tests the cohesive energies of 22 transition metals missed by 0.4 eV per atom on average, and a compound carries its elements' errors in proportion.", "The states at the Fermi level are averaged over about 0.1 eV.", "A label such as Au1 counts that element's sites, in the structure's order.", "The formation energy is relative to fcc Ag, fcc Au and hcp Zn.", "Our list of phases has no other structure of this formula, so none was compared."], "structure": {"cell": {"a": 7.479, "b": 4.483, "c": 9.713, "beta": 109.62}, "sites": [["Ag", "2e", 0.111, 0.25, 0.0689], ["Au", "2e", 0.3231, 0.25, 0.8716], ["Au", "2e", 0.6941, 0.25, 0.4734], ["Au", "2e", 0.9184, 0.25, 0.2767], ["Zn", "2e", 0.1067, 0.25, 0.5691], ["Zn", "2e", 0.3042, 0.25, 0.3664], ["Zn", "2e", 0.5036, 0.25, 0.6691], ["Zn", "2e", 0.5052, 0.25, 0.175], ["Zn", "2e", 0.7055, 0.25, 0.9709], ["Zn", "2e", 0.903, 0.25, 0.7682]], "relaxed_in": "r²SCAN", "before_relaxation": {"source": "a calculated one from the Alexandria database", "space_group": "P2_1/m", "cell": {"a": 7.595, "b": 4.541, "c": 9.899, "beta": 110.52}, "sites": [["Ag", "2e", 0.1125, 0.25, 0.0705], ["Au", "2e", 0.3244, 0.25, 0.8721], ["Au", "2e", 0.6934, 0.25, 0.4739], ["Au", "2e", 0.9178, 0.25, 0.2782], ["Zn", "2e", 0.1062, 0.25, 0.5705], ["Zn", "2e", 0.3032, 0.25, 0.3669], ["Zn", "2e", 0.5038, 0.25, 0.6701], ["Zn", "2e", 0.5069, 0.25, 0.1755], ["Zn", "2e", 0.7092, 0.25, 0.9737], ["Zn", "2e", 0.9075, 0.25, 0.7712]]}}, "values": {"formation_energy_eV_per_atom": -0.158, "energy_above_hull_meV_per_atom": 24, "cohesive_energy_eV_per_atom": 2.35, "band_gap_eV": 0.0, "states_at_fermi_level_per_eV_per_atom": 0.24, "unenhanced_sommerfeld_coefficient_mJ_per_K2_per_mol_of_atoms": 0.56, "density_g_per_cm3": 11.81, "volume_Å3_per_atom": 15.34, "magnetic_order": "none", "formation_energy_with_spin_orbit_eV_per_atom": -0.166, "band_gap_with_spin_orbit_eV": 0.0, "states_at_fermi_level_with_spin_orbit_per_eV_per_atom": 0.24, "dimensions_of_bonding": 3, "is_polar": false, "nearest_neighbours_Å": {"Au–Zn": 2.69, "Ag–Zn": 2.72, "Zn–Zn": 2.72}, "neighbours": {"Ag": "8 Zn at 2.72 to 2.86 Å, 2 Ag at 2.84 Å and 2 Au at 2.85 and 2.87 Å [anticuboctahedron]", "Au1": "9 Zn at 2.69 to 2.96 Å, 1 Ag at 2.87 Å and 2 Au at 2.94 Å [anticuboctahedron]", "Au2": "11 Zn at 2.73 to 2.91 Å and 1 Au at 2.94 Å [anticuboctahedron]", "Au3": "8 Zn at 2.71 to 2.91 Å, 1 Ag at 2.85 Å and 3 Au at 2.94 Å [anticuboctahedron]", "Zn1": "7 Au at 2.71 to 2.91 Å and 5 Zn at 2.80 to 2.84 Å [anticuboctahedron]", "Zn2": "4 Au (1 at 2.72, 2 at 2.73 and 1 at 2.75 Å), 7 Zn at 2.75 to 2.83 Å and 1 Ag at 2.76 Å [anticuboctahedron]", "Zn3": "8 Zn at 2.72 to 2.81 Å and 4 Au (2 at 2.73 and 2 at 2.78 Å) [anticuboctahedron]", "Zn4": "5 Au at 2.70 to 2.91 Å, 6 Zn at 2.72 to 2.86 Å and 1 Ag at 2.78 Å [anticuboctahedron]", "Zn5 and Zn6": "4 Au at 2.69 to 2.96 Å, 3 Ag at 2.72 to 2.86 Å and 5 Zn at 2.79 to 2.86 Å [anticuboctahedron]"}, "lowest_mixture_of_other_formulas": [{"formula": "AuZn3", "space_group": "Pm-3n", "share_of_atoms": 0.533, "formation_energy_eV_per_atom": -0.18, "structure_is_from": "the Materials Project"}, {"formula": "AgAuZn", "space_group": "P6_3/mmc", "share_of_atoms": 0.3, "formation_energy_eV_per_atom": -0.169, "structure_is_by_analogy": true}, {"formula": "Au2Zn3", "space_group": "Cmcm", "share_of_atoms": 0.167, "formation_energy_eV_per_atom": -0.211, "structure_is_from": "Alexandria"}], "energy_above_that_mixture_meV_per_atom": 24}, "notes_on_the_results": {"notes": ["The relaxed crystal is itself among the listed phases, one from Alexandria.", "No lower state came from starting with parallel spins."]}, "run_times": {"relaxation_and_ground_state": ["The learned potential PET-MAD, first guess at the structure, which DFT may not use (20 atoms): 12 s on 4 vCPUs (AMD EPYC).", "r²SCAN single point (20 atoms, 36 k-points, spin-polarised): 17 s on 4 vCPUs (AMD EPYC).", "r²SCAN single point, 4 runs (20 atoms): from 9 s (96 k-points, spin-polarised, light settings) to 28 s (280 k-points) on 16 vCPUs, summing to 62 s.", "r²SCAN relaxation, 2 runs (20 atoms): 23 s (120 k-points, 7 steps) and 64 s (280 k-points, 5 steps) on 16 vCPUs.", "r²SCAN single point with band energies (20 atoms, 144 k-points, bands at 234 k-points): 58 s on 16 vCPUs (Intel Xeon).", "r²SCAN single point with density of states (20 atoms, 60 k-points, 480-point k-mesh for the density of states): 57 s on 16 vCPUs (Intel Xeon).", "r²SCAN+SOC single point with density of states (20 atoms, 60 k-points, 480-point k-mesh for the density of states): 66 s on 16 vCPUs (AMD EPYC).", "Together these used 90 vCPU-minutes."]}}